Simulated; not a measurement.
{"formula": "TaIrGa", "space_group": "P-62m", "property": "electric field gradients and quadrupole couplings", "method": {"name": "r²SCAN", "program": "dft", "known_error": "These runs use's own PAW data, which differ from the ground state's."}, "notes": ["The gradients are for atoms at rest. Vzz is the tensor's principal value of largest size. A coupling is the size of eQVzz/h, for the isotope's tabulated quadrupole moment Q (Stone, IAEA, INDC(NDS)-0833, 2021). A site's number counts its element's sites in the structure's order.", "Spin–orbit coupling is left out, which can move the gradients at and beside Ta and Ir. In our tests it moved some heavy elements' by next to nothing, and Bi's in Bi₂Se₃ by over half."], "caution": "Some of these results are doubtful; see the notes after them.", "structure": {"cell": {"a": 7.414, "c": 2.913}, "sites": [["Ta", "3f", 0.3671, 0, 0], ["Ir", "1a", 0, 0, 0], ["Ir", "2d", "1/3", "2/3", 0.5], ["Ga", "3g", 0.7062, 0, 0.5]], "relaxed_in": "r²SCAN", "starting_structure": "a calculated one from the Open Quantum Materials Database"}, "values": {"sites": {"Ta": {"Vzz_1e21_V_per_m2": 16.8, "asymmetry": 0.89, "isotope": "181Ta", "quadrupole_coupling_size_MHz": 1285, "highest_NQR_line_MHz": 252}, "Ir1": {"Vzz_1e21_V_per_m2": 19.2, "asymmetry": 0.0, "Vzz_axis": "along c (towards a neighbouring Ir)", "isotope": "191Ir", "quadrupole_coupling_size_MHz": 379, "highest_NQR_line_MHz": 190}, "Ir2": {"Vzz_1e21_V_per_m2": 14.4, "asymmetry": 0.0, "Vzz_axis": "along c (towards a neighbouring Ir)", "isotope": "191Ir", "quadrupole_coupling_size_MHz": 285, "highest_NQR_line_MHz": 142}, "Ga": {"Vzz_1e21_V_per_m2": 6.06, "asymmetry": 0.3, "isotope": "69Ga", "quadrupole_coupling_size_MHz": 25.0, "highest_NQR_line_MHz": 12.7}}}, "ground_state": {"method": "r²SCAN", "program": "dft", "energy_above_hull_meV_per_atom": 0, "magnetic_order": "none"}, "notes_on_the_results": {"notes": ["By Löwdin's projections in the DFT code, Ir1's d orbitals hold 7.97 electrons, and dxy + dx²−y² − (dxz + dyz)/2 − dz² is −0.08, with z along the axis of Vzz; Ir2's d orbitals hold 7.91 electrons, and dxy + dx²−y² − (dxz + dyz)/2 − dz² is +0.06, with z along the axis of Vzz. These counts move charge from anions to cations, so they compare only between sites with like neighbours, and to about 0.03 electron. A positive imbalance makes Vzz more positive, but uneven p orbitals, which aren't counted, often outweigh it.", "The gradient at Ir1 and Ir2 is less sure than the known error says.", "At Ta and Ga, a coarser mesh of k-points may change the gradient by up to a quarter, or by 0.04 × 10²¹ V/m² where it is small.", "Where the asymmetry is near 1, Vzz's sign and axis say little."]}, "run_times": {"this_property": ["r²SCAN single point with electric field gradients (9 atoms, 3,388 k-points): 3.2 min on 4 vCPUs (Intel Xeon).", "r²SCAN single point with electric field gradients on a coarser k-mesh as a check (9 atoms, 1,782 k-points): 56 s on 4 vCPUs (Intel Xeon).", "r²SCAN single point (9 atoms, 833 k-points): 27 s on 4 vCPUs (AMD EPYC).", "Together these used 19 vCPU-minutes."]}}